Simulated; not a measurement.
{"material": "Hf₃Si₂ on In₂AsP(110)", "family": "semiconductors under one contact", "design": {"semiconductor": "In2AsP", "face": "(110)", "contact": "Hf3Si2"}, "name": "Hf₃Si₂ on In₂AsP(110)", "semiconductor": "In2AsP", "semiconductor_face": "(110)", "contact": "Hf3Si2", "contact_structure": "U₃Si₂ type", "contact_space_group": "P4/mbm", "spin": "none, so any magnetic order is left out", "terminating_element": null, "segregated_element": null, "method": "Periodic cells of alternating semiconductor and contact, each with two interfaces and its own orientation of the contact, which takes the strain. The learned potential PET-MAD chose each cell's endings and arrangement. Our DFT code then relaxed all but the semiconductor's middle in r²SCAN (PAW, 480 eV). A barrier joins r²SCAN's Fermi level to the bulk's HSE06 band edges through the electrostatic potential in that middle, with spin–orbit coupling in the valence edge. It and the interface energy are means of the cell's two interfaces. The interface energy is against the bulk semiconductor and the strained contact, whose strain energy is the learned potential's, at the chemical potentials given, which are in the middle of any range that is left free, and against the pure element for any added atoms. That with no reservoir has each cell at the potentials that favour it least, of those that the two crystals allow with the difference between the two mixed elements held as given. A relaxation has settled once its forces are under 0.12 eV/Å and the next step promises under 0.03 eV, or once they are under 0.35 eV/Å and two steps have gained under 0.03 eV.", "check_against_measurements": {"summary": "The calculated electron barriers were compared with 84 published values, for cleanly laid metals and a few silicides on 16 semiconductors, and their difference between two semiconductors under one contact was 0.42 eV off (root mean square), or 0.38 eV without two partly finished cases. Diamond, SiC, GaN and ZnO were then set aside, as their barriers had been 0.6 to 1.2 eV off in separate checks of changing the contact, and on the other eleven it was 0.30 eV off, against 0.58 eV for predicting none, with barriers that were 0.16 eV too low on average, and nearly 0.4 eV on ZnS, ZnTe and CdTe. The difference between two contacts on one III–V crystal was worse than predicting none, and so was that between two nitrides or other such compounds on Si or Ge. On Ge, counting a later comparison, six of the seven contacts that were calculated under 0.35 eV measure 0.49 to 0.60. The ordered alloys, InAs, GaSb, AlSb, AlP, BP, BAs, BeTe, CdSe, the polar faces of CdS, compound contacts on any of these but Si and Ge, hole barriers, interface energies and the effect of changing the face are unchecked.", "properties": {"electron barrier": {"bar": "missed, with an error in a change of 0.42 eV, against a bar of 0.40 and 1.50 for predicting no change, once two partly finished cases are counted", "least_change_taken_as_resolved": "0.45 eV"}}, "failed": {"a barrier's change between two contacts on one III–V crystal": "an error in a change of 0.22 eV, against a bar of 0.40 and 0.17 for predicting no change", "a barrier's change between two nitrides or other such compounds on Si or Ge": "an error in a change of 0.36 eV, against a bar of 0.40 and 0.26 for predicting no change"}}, "notes": ["arsenic's chemical potential is against its layers as r²SCAN relaxed them, which lie much further apart than in grey arsenic", "every interface is clean and at 0 K; the search lets the outer 3 to 4 Å of each crystal mix, which for a reactive metal can take up most or all of the contact, as that may be only 11 Å thick", "the search is short and can miss the lowest arrangement, and the barriers have no image lowering or band bending", "the k-mesh is shifted to leave out the zone's centre, so states at a band's very edge aren't sampled; a negative barrier means that the Fermi level lies in the band, and its size is rough", "VASP supplied the band edges' small steps from the k-mesh to the true extrema, and the spin–orbit shift", "the two mixed elements' chemical potentials differ as the energies of formation of InAs and InP do, or as nearly as the contact allows", "In₂AsP is an ordered crystal, which stands for the alloy with equal parts"], "caution": "Some of these results are doubtful; see the notes after them.", "electron_barrier_eV": -0.0, "hole_barrier_eV": 0.75, "hse06_band_gap_eV": 0.75, "interface_energy_J_per_m2": 0.52, "interface_energy_with_no_reservoir_J_per_m2": 1.28, "values_are": "means over the cells", "cells_without_a_result": 0, "barrier_standard_error_eV": 0.08, "barrier_standard_error_is": "from the 0.14 eV by which such a contact's cells usually scatter", "chemical_potentials_against_the_elements_eV": {"In": -0.37, "As": -0.39, "P": -0.37, "Hf": -0.7, "Si": -1.05}, "cells": [{"contact_face": "(110)", "contact_strains_percent": [5.0, 0.4], "area_angstrom2": 76.5, "formula": "As18Hf33In35P21Si16", "electron_barrier_eV": 0.04, "hole_barrier_eV": 0.71, "interface_energy_J_per_m2": 0.48, "rough_electron_barriers_at_the_semiconductors_upper_and_lower_faces_from_the_field_in_its_middle_eV": [-0.07, 0.14], "depth_of_the_deepest_atom_whose_bonding_differs_from_the_bulks_angstrom": 4.1, "k_mesh": [4, 4, 1], "largest_force_eV_per_angstrom": 0.098, "relaxation_settled": true, "thickest_mixed_layer_angstrom": 2.5, "contact_atoms": 49, "contact_atoms_over_3.6_angstrom_from_the_semiconductors": 32, "structure_from_the_learned_potential": {"lattice_angstrom": [[4.248, 6.001, 0.0], [-8.496, 6.001, 0.0], [-2.9, -0.829, 37.359]], "species": ["Hf", "Hf", "Si", "Si", "Si", "Hf", "Si", "Hf", "Si", "Si", "Hf", "Hf", "Hf", "Hf", "Hf", "Hf", "Hf", "Hf", "P", "P", "P", "P", "In", "In", "P", "As", "In", "In", "As", "As", "In", "In", "In", "P", "P", "In", "In", "P", "As", "As", "As", "In", "In", "In", "In", "P", "In", "P", "In", "P", "As", "As", "As", "In", "In", "In", "In", "P", "In", "P", "In", "P", "As", "As", "As", "In", "In", "In", "In", "P", "In", "P", "In", "P", "In", "As", "In", "As", "In", "As", "In", "P", "P", "In", "In", "Hf", "As", "As", "In", "P", "In", "As", "P", "Hf", "Hf", "Hf", "Hf", "Hf", "Hf", "Hf", "Hf", "Si", "Si", "Hf", "Hf", "Hf", "Hf", "Si", "Si", "Si", "Si", "Si", "Si", "Hf", "Hf", "Hf", "Hf", "Hf", "Hf", "Hf", "Hf", "Si", "Si"], "cartesian_positions_angstrom": [[0.538, 8.3, -16.375], [-1.588, 5.314, -16.359], [-4.392, 5.005, -16.347], [-2.255, 8.062, -16.335], [-4.385, 9.523, -16.317], [1.331, 3.261, -16.282], [-6.506, 6.557, -16.299], [3.474, 6.24, -16.264], [-1.189, 2.756, -15.1], [0.922, 5.828, -15.061], [-4.356, 7.222, -14.718], [-2.317, 10.352, -14.663], [-3.267, 4.174, -13.978], [-1.22, 7.329, -13.869], [-5.443, 10.232, -13.845], [-7.443, 7.376, -13.814], [-0.132, 4.243, -13.154], [2.155, 7.237, -13.032], [-3.261, 8.756, -12.847], [-5.288, 8.143, -12.3], [-2.133, 5.599, -12.276], [0.216, 8.581, -12.218], [-5.04, 5.462, -11.974], [-3.828, 11.565, -11.542], [-0.192, 2.258, -11.459], [1.78, 5.063, -11.458], [-0.372, 6.567, -10.568], [-6.211, 8.909, -9.795], [-4.029, 4.627, -9.605], [-3.928, 10.283, -9.308], [-1.444, 3.465, -9.265], [-1.693, 8.917, -9.143], [-0.014, 5.857, -7.595], [2.106, 7.517, -7.536], [-6.421, 7.588, -7.529], [-4.326, 6.091, -7.43], [-0.017, 0.093, -7.405], [-2.094, 7.345, -7.231], [-4.248, 4.501, -5.309], [-4.248, 10.502, -5.309], [0.0, 4.501, -5.309], [-2.124, 8.954, -5.309], [-6.372, 8.954, -5.309], [-2.124, 2.953, -5.309], [-4.248, 6.048, -3.186], [-2.124, 7.501, -3.186], [0.0, 0.047, -3.186], [-6.372, 7.501, -3.186], [0.0, 6.048, -3.186], [-2.124, 1.5, -3.186], [-4.248, 4.501, -1.062], [-4.248, 10.502, -1.062], [0.0, 4.501, -1.062], [-2.124, 8.954, -1.062], [-6.372, 8.954, -1.062], [-2.124, 2.953, -1.062], [-4.248, 6.048, 1.062], [-2.124, 7.501, 1.062], [0.0, 0.047, 1.062], [-6.372, 7.501, 1.062], [0.0, 6.048, 1.062], [-2.124, 1.5, 1.062], [-4.248, 4.501, 3.186], [-4.248, 10.502, 3.186], [0.0, 4.501, 3.186], [-2.124, 8.954, 3.186], [-6.372, 8.954, 3.186], [-2.124, 2.953, 3.186], [-4.248, 6.048, 5.309], [-2.124, 7.501, 5.309], [0.0, 0.047, 5.309], [-6.372, 7.501, 5.309], [0.0, 6.048, 5.309], [-2.124, 1.5, 5.309], [-2.077, 3.098, 7.28], [0.195, 4.356, 7.317], [-2.198, 9.035, 7.39], [-4.299, 4.485, 7.434], [-6.12, 8.786, 7.536], [-4.241, 10.684, 7.706], [-4.58, 6.49, 9.087], [-2.066, 7.148, 9.13], [-2.024, 1.54, 9.262], [0.2, 6.003, 9.314], [1.304, 2.081, 10.252], [3.625, 5.606, 10.238], [-2.937, 10.34, 11.389], [1.46, 4.673, 11.485], [-2.24, 7.6, 11.536], [-5.159, 7.052, 11.604], [-1.652, 2.399, 11.61], [-1.991, 4.949, 12.576], [0.189, 7.948, 12.786], [-5.042, 9.374, 12.9], [-7.412, 6.542, 12.946], [0.232, 3.573, 13.673], [2.173, 6.321, 13.683], [-1.864, 9.515, 13.722], [-4.073, 6.365, 13.746], [-0.882, 6.432, 14.598], [-3.04, 3.464, 14.607], [-6.221, 7.97, 14.907], [-4.105, 10.951, 14.91], [-3.692, 8.426, 16.119], [-0.248, 1.483, 16.125], [-5.826, 5.429, 16.133], [1.886, 4.478, 16.153], [-0.876, 4.18, 16.196], [1.246, 7.182, 16.204], [-0.912, 8.71, 16.213], [-3.032, 5.713, 16.215], [-6.216, 7.952, 17.358], [-4.089, 10.955, 17.355], [-0.895, 6.443, 17.867], [-3.017, 3.447, 17.868], [0.16, 3.441, 18.612], [2.292, 6.449, 18.616], [-4.098, 6.461, 18.605], [-1.973, 9.454, 18.596], [-5.168, 9.469, 19.354], [-7.28, 6.449, 19.357], [-1.949, 4.945, 19.846], [0.175, 7.938, 19.832]]}, "structure_relaxed_in_r2scan": {"lattice_angstrom": [[4.248, 6.001, 0.0], [-8.496, 6.001, 0.0], [-2.913, -0.826, 37.402]], "species": ["Hf", "Hf", "Si", "Si", "Si", "Hf", "Si", "Hf", "Si", "Si", "Hf", "Hf", "Hf", "Hf", "Hf", "Hf", "Hf", "Hf", "P", "P", "P", "P", "In", "In", "P", "As", "In", "In", "As", "As", "In", "In", "In", "P", "P", "In", "In", "P", "As", "As", "As", "In", "In", "In", "In", "P", "In", "P", "In", "P", "As", "As", "As", "In", "In", "In", "In", "P", "In", "P", "In", "P", "As", "As", "As", "In", "In", "In", "In", "P", "In", "P", "In", "P", "In", "As", "In", "As", "In", "As", "In", "P", "P", "In", "In", "Hf", "As", "As", "In", "P", "In", "As", "P", "Hf", "Hf", "Hf", "Hf", "Hf", "Hf", "Hf", "Hf", "Si", "Si", "Hf", "Hf", "Hf", "Hf", "Si", "Si", "Si", "Si", "Si", "Si", "Hf", "Hf", "Hf", "Hf", "Hf", "Hf", "Hf", "Hf", "Si", "Si"], "cartesian_positions_angstrom": [[0.538, 8.314, -16.39], [-1.581, 5.315, -16.372], [-4.38, 5.015, -16.373], [-2.268, 8.06, -16.357], [-4.382, 9.53, -16.342], [1.331, 3.268, -16.301], [-6.504, 6.567, -16.316], [3.474, 6.242, -16.278], [-1.193, 2.766, -15.11], [0.936, 5.849, -15.074], [-4.379, 7.225, -14.702], [-2.319, 10.377, -14.652], [-3.268, 4.19, -14.005], [-1.175, 7.353, -13.919], [-5.454, 10.234, -13.887], [-7.463, 7.394, -13.856], [-0.138, 4.27, -13.148], [2.167, 7.254, -13.012], [-3.285, 8.769, -12.844], [-5.327, 8.13, -12.311], [-2.131, 5.663, -12.335], [0.208, 8.609, -12.25], [-5.066, 5.476, -11.994], [-3.784, 11.571, -11.587], [-0.139, 2.284, -11.412], [1.788, 5.082, -11.468], [-0.373, 6.63, -10.582], [-6.243, 8.907, -9.795], [-4.02, 4.65, -9.605], [-3.929, 10.272, -9.345], [-1.474, 3.46, -9.241], [-1.677, 8.941, -9.09], [-0.018, 5.805, -7.628], [2.09, 7.495, -7.537], [-6.414, 7.588, -7.507], [-4.326, 6.101, -7.428], [-0.01, 0.081, -7.432], [-2.082, 7.332, -7.212], [-4.248, 4.501, -5.309], [-4.248, 10.502, -5.309], [0.0, 4.501, -5.309], [-2.124, 8.954, -5.309], [-6.372, 8.954, -5.309], [-2.124, 2.953, -5.309], [-4.248, 6.048, -3.186], [-2.124, 7.501, -3.186], [0.0, 0.047, -3.186], [-6.372, 7.501, -3.186], [0.0, 6.048, -3.186], [-2.124, 1.5, -3.186], [-4.248, 4.501, -1.062], [-4.248, 10.502, -1.062], [0.0, 4.501, -1.062], [-2.124, 8.954, -1.062], [-6.372, 8.954, -1.062], [-2.124, 2.953, -1.062], [-4.248, 6.048, 1.062], [-2.124, 7.501, 1.062], [0.0, 0.047, 1.062], [-6.372, 7.501, 1.062], [0.0, 6.048, 1.062], [-2.124, 1.5, 1.062], [-4.248, 4.501, 3.186], [-4.248, 10.502, 3.186], [0.0, 4.501, 3.186], [-2.124, 8.954, 3.186], [-6.372, 8.954, 3.186], [-2.124, 2.953, 3.186], [-4.248, 6.048, 5.309], [-2.124, 7.501, 5.309], [0.0, 0.047, 5.309], [-6.372, 7.501, 5.309], [0.0, 6.048, 5.309], [-2.124, 1.5, 5.309], [-2.055, 3.101, 7.287], [0.209, 4.365, 7.32], [-2.193, 9.031, 7.398], [-4.284, 4.488, 7.422], [-6.133, 8.773, 7.545], [-4.238, 10.67, 7.674], [-4.526, 6.45, 9.131], [-2.057, 7.198, 9.202], [-2.028, 1.554, 9.262], [0.193, 6.025, 9.315], [1.297, 2.151, 10.279], [3.636, 5.608, 10.229], [-2.925, 10.313, 11.356], [1.474, 4.703, 11.464], [-2.254, 7.611, 11.64], [-5.147, 7.106, 11.578], [-1.594, 2.31, 11.635], [-1.995, 4.908, 12.535], [0.193, 7.961, 12.742], [-5.064, 9.399, 12.907], [-7.388, 6.517, 12.94], [0.228, 3.569, 13.682], [2.169, 6.317, 13.715], [-1.866, 9.578, 13.751], [-4.114, 6.333, 13.752], [-0.945, 6.465, 14.537], [-3.03, 3.447, 14.585], [-6.248, 7.98, 14.908], [-4.121, 10.966, 14.915], [-3.713, 8.443, 16.126], [-0.266, 1.496, 16.129], [-5.838, 5.433, 16.156], [1.871, 4.49, 16.153], [-0.895, 4.194, 16.185], [1.223, 7.192, 16.206], [-0.9, 8.71, 16.215], [-3.028, 5.703, 16.209], [-6.228, 7.963, 17.374], [-4.107, 10.967, 17.374], [-0.899, 6.444, 17.874], [-3.02, 3.45, 17.882], [0.147, 3.451, 18.621], [2.277, 6.462, 18.628], [-4.092, 6.477, 18.618], [-1.982, 9.449, 18.607], [-5.179, 9.482, 19.378], [-7.302, 6.464, 19.373], [-1.95, 4.947, 19.86], [0.167, 7.936, 19.847]]}}, {"contact_face": "(100)", "contact_strains_percent": [4.2, -4.5], "area_angstrom2": 102.0, "formula": "As24Hf44In50P30Si23", "electron_barrier_eV": 0.07, "hole_barrier_eV": 0.68, "interface_energy_J_per_m2": 0.5, "rough_electron_barriers_at_the_semiconductors_upper_and_lower_faces_from_the_field_in_its_middle_eV": [-0.02, 0.16], "k_mesh": [4, 2, 1], "largest_force_eV_per_angstrom": 0.059, "relaxation_settled": true, "thickest_mixed_layer_angstrom": 1.5, "contact_atoms": 67, "contact_atoms_over_3.6_angstrom_from_the_semiconductors": 34, "structure_from_the_learned_potential": {"lattice_angstrom": [[4.248, 6.001, 0.0], [-12.744, 6.001, 0.0], [-0.258, -1.442, 38.753]], "species": ["Si", "Si", "Si", "Si", "Hf", "Hf", "Hf", "Hf", "Si", "Si", "Si", "P", "Hf", "Hf", "Hf", "Hf", "Hf", "Hf", "Hf", "P", "Hf", "P", "P", "In", "In", "P", "In", "As", "As", "In", "As", "In", "In", "As", "In", "In", "P", "P", "In", "In", "P", "P", "In", "As", "As", "As", "As", "In", "In", "In", "In", "In", "P", "In", "P", "In", "P", "In", "P", "As", "As", "As", "As", "In", "In", "In", "In", "In", "P", "In", "P", "In", "P", "In", "P", "As", "As", "As", "As", "In", "In", "In", "In", "In", "P", "In", "P", "In", "P", "In", "P", "As", "In", "As", "In", "In", "In", "As", "As", "In", "P", "In", "P", "P", "P", "In", "In", "As", "In", "As", "In", "In", "In", "As", "As", "In", "In", "In", "P", "P", "P", "P", "P", "Hf", "Hf", "Hf", "Hf", "Hf", "Hf", "Hf", "Hf", "Si", "Si", "Si", "Si", "Hf", "Hf", "Hf", "Hf", "Si", "Si", "Si", "Si", "Hf", "Hf", "Hf", "Hf", "Hf", "Hf", "Hf", "Hf", "Si", "Si", "Si", "Si", "Hf", "Hf", "Hf", "Hf", "Si", "Si", "Si", "Si", "Hf", "Hf", "Hf", "Hf", "Hf", "Hf", "Hf", "Hf"], "cartesian_positions_angstrom": [[-8.108, 9.758, -15.566], [-0.69, 8.215, -15.522], [-2.805, 5.27, -15.519], [-10.228, 6.71, -15.484], [-6.94, 3.91, -14.712], [2.643, 5.416, -14.718], [0.56, 2.34, -14.61], [-4.795, 6.891, -14.546], [-1.382, 4.01, -14.061], [-8.925, 5.553, -13.846], [0.623, 7.066, -13.822], [-6.721, 8.546, -13.755], [-4.104, 3.896, -13.521], [-9.34, 8.48, -13.444], [-7.309, 11.244, -13.411], [-2.004, 6.879, -13.396], [-1.5, 1.743, -12.46], [0.636, 4.69, -12.386], [-7.042, 6.284, -12.281], [-6.273, 3.513, -12.291], [-4.625, 9.326, -12.253], [3.184, 4.991, -12.2], [-2.037, 4.47, -11.997], [-11.513, 7.626, -11.43], [-4.186, 6.337, -11.336], [-8.878, 7.903, -10.971], [0.109, 7.249, -10.872], [-6.46, 10.802, -10.674], [-8.303, 5.071, -10.093], [-6.427, 8.239, -9.915], [0.344, 4.483, -9.628], [-2.119, 8.94, -9.587], [-1.888, 2.872, -9.51], [-4.142, 4.536, -9.377], [-9.826, 9.614, -9.044], [-8.517, 11.892, -7.594], [-10.669, 7.531, -7.495], [-6.414, 7.515, -7.462], [0.038, 6.07, -7.456], [-8.574, 6.086, -7.445], [-2.136, 7.51, -7.417], [-2.061, 1.48, -7.365], [-4.274, 6.111, -7.343], [-8.496, 4.501, -5.309], [-4.248, 4.501, -5.309], [-8.496, 10.502, -5.309], [0.0, 4.501, -5.309], [-6.372, 8.954, -5.309], [-2.124, 8.954, -5.309], [-10.62, 8.954, -5.309], [-2.124, 2.953, -5.309], [-8.496, 6.048, -3.186], [-6.372, 7.501, -3.186], [-4.248, 6.048, -3.186], [-2.124, 7.501, -3.186], [0.0, 0.047, -3.186], [-10.62, 7.501, -3.186], [0.0, 6.048, -3.186], [-2.124, 1.5, -3.186], [-8.496, 4.501, -1.062], [-4.248, 4.501, -1.062], [-8.496, 10.502, -1.062], [0.0, 4.501, -1.062], [-6.372, 8.954, -1.062], [-2.124, 8.954, -1.062], [-10.62, 8.954, -1.062], [-2.124, 2.953, -1.062], [-8.496, 6.048, 1.062], [-6.372, 7.501, 1.062], [-4.248, 6.048, 1.062], [-2.124, 7.501, 1.062], [0.0, 0.047, 1.062], [-10.62, 7.501, 1.062], [0.0, 6.048, 1.062], [-2.124, 1.5, 1.062], [-8.496, 4.501, 3.186], [-4.248, 4.501, 3.186], [-8.496, 10.502, 3.186], [0.0, 4.501, 3.186], [-6.372, 8.954, 3.186], [-2.124, 8.954, 3.186], [-10.62, 8.954, 3.186], [-2.124, 2.953, 3.186], [-8.496, 6.048, 5.309], [-6.372, 7.501, 5.309], [-4.248, 6.048, 5.309], [-2.124, 7.501, 5.309], [0.0, 0.047, 5.309], [-10.62, 7.501, 5.309], [0.0, 6.048, 5.309], [-2.124, 1.5, 5.309], [-8.536, 4.42, 7.359], [-2.112, 3.014, 7.365], [0.023, 4.52, 7.405], [-2.109, 8.972, 7.438], [-10.608, 8.956, 7.436], [-6.418, 8.901, 7.441], [-8.489, 10.514, 7.506], [-4.237, 4.549, 7.518], [0.016, 6.19, 9.418], [-2.073, 1.546, 9.448], [-8.626, 5.915, 9.476], [-6.458, 7.295, 9.491], [-10.613, 7.532, 9.582], [-2.122, 7.587, 9.635], [0.019, 0.067, 9.662], [-4.225, 6.019, 9.746], [0.192, 4.642, 11.466], [-1.925, 3.066, 11.477], [-8.576, 4.193, 11.492], [-6.625, 8.775, 11.519], [-10.59, 8.855, 11.852], [-6.164, 2.928, 11.866], [-8.454, 10.62, 11.951], [-3.92, 4.727, 12.091], [-9.897, 5.757, 13.095], [-0.312, 6.322, 13.444], [-0.427, 1.497, 13.554], [-7.847, 8.092, 14.166], [-2.452, 3.301, 14.416], [-5.643, 5.849, 14.613], [-3.491, 8.872, 14.607], [1.735, 4.539, 14.693], [-3.163, 6.026, 14.732], [-5.135, 3.171, 14.745], [-8.468, 10.626, 14.754], [-10.476, 7.899, 14.875], [-5.71, 8.394, 15.767], [-7.829, 5.457, 15.783], [1.693, 6.983, 15.88], [-0.441, 3.978, 15.936], [-10.524, 5.332, 16.126], [-0.978, 6.77, 16.249], [-8.394, 8.37, 16.411], [-3.139, 3.836, 16.488], [0.234, 0.985, 17.01], [-2.929, 8.429, 17.121], [-5.082, 5.452, 17.148], [2.376, 3.994, 17.167], [-4.928, 10.131, 17.878], [-7.053, 7.118, 17.932], [0.366, 5.657, 17.968], [-1.741, 2.612, 17.977], [-2.274, 5.513, 18.362], [-7.554, 10.034, 18.303], [-4.417, 2.454, 18.348], [-9.721, 6.96, 18.268], [0.386, 3.238, 19.387], [-4.94, 7.747, 19.386], [2.514, 6.241, 19.377], [-7.067, 4.738, 19.38], [-2.304, 7.896, 19.768], [-11.843, 6.409, 19.716], [-4.421, 4.879, 19.767], [-9.698, 9.373, 19.731], [-0.285, 6.213, 20.6], [-9.837, 4.72, 20.578], [-2.408, 3.206, 20.605], [-7.708, 7.699, 20.589], [1.746, 4.526, 21.42], [-3.605, 9.054, 21.457], [-0.389, 1.532, 21.457], [-5.713, 6.022, 21.478], [-3.085, 6.187, 21.826], [-8.355, 10.691, 21.789], [-5.2, 3.192, 21.83], [-10.496, 7.666, 21.806], [-0.393, 3.96, 22.828], [-5.723, 8.4, 22.912], [1.71, 6.896, 22.834], [-7.829, 5.452, 22.923]]}, "structure_relaxed_in_r2scan": {"lattice_angstrom": [[4.248, 6.001, 0.0], [-12.744, 6.001, 0.0], [-0.319, -1.456, 38.846]], "species": ["Si", "Si", "Si", "Si", "Hf", "Hf", "Hf", "Hf", "Si", "Si", "Si", "P", "Hf", "Hf", "Hf", "Hf", "Hf", "Hf", "Hf", "P", "Hf", "P", "P", "In", "In", "P", "In", "As", "As", "In", "As", "In", "In", "As", "In", "In", "P", "P", "In", "In", "P", "P", "In", "As", "As", "As", "As", "In", "In", "In", "In", "In", "P", "In", "P", "In", "P", "In", "P", "As", "As", "As", "As", "In", "In", "In", "In", "In", "P", "In", "P", "In", "P", "In", "P", "As", "As", "As", "As", "In", "In", "In", "In", "In", "P", "In", "P", "In", "P", "In", "P", "As", "In", "As", "In", "In", "In", "As", "As", "In", "P", "In", "P", "P", "P", "In", "In", "As", "In", "As", "In", "In", "In", "As", "As", "In", "In", "In", "P", "P", "P", "P", "P", "Hf", "Hf", "Hf", "Hf", "Hf", "Hf", "Hf", "Hf", "Si", "Si", "Si", "Si", "Hf", "Hf", "Hf", "Hf", "Si", "Si", "Si", "Si", "Hf", "Hf", "Hf", "Hf", "Hf", "Hf", "Hf", "Hf", "Si", "Si", "Si", "Si", "Hf", "Hf", "Hf", "Hf", "Si", "Si", "Si", "Si", "Hf", "Hf", "Hf", "Hf", "Hf", "Hf", "Hf", "Hf"], "cartesian_positions_angstrom": [[-8.084, 9.733, -15.599], [-0.668, 8.238, -15.538], [-2.784, 5.274, -15.519], [-10.209, 6.718, -15.549], [-6.944, 3.92, -14.749], [2.65, 5.404, -14.757], [0.564, 2.319, -14.658], [-4.754, 6.934, -14.574], [-1.364, 3.968, -14.07], [-8.925, 5.588, -13.892], [0.629, 7.058, -13.847], [-6.706, 8.569, -13.815], [-4.099, 3.903, -13.482], [-9.322, 8.468, -13.453], [-7.321, 11.266, -13.442], [-1.97, 6.948, -13.339], [-1.478, 1.662, -12.484], [0.669, 4.633, -12.432], [-6.967, 6.26, -12.373], [-6.302, 3.605, -12.299], [-4.638, 9.426, -12.278], [3.196, 4.91, -12.205], [-1.997, 4.512, -12.031], [-11.539, 7.663, -11.495], [-4.178, 6.463, -11.276], [-8.862, 7.794, -10.878], [0.298, 7.149, -10.838], [-6.623, 10.829, -10.707], [-8.572, 5.517, -10.176], [-6.327, 8.251, -9.927], [0.318, 4.523, -9.603], [-2.045, 8.454, -9.839], [-1.932, 2.981, -9.507], [-4.288, 4.473, -9.469], [-9.905, 9.584, -8.963], [-8.561, 11.869, -7.612], [-10.703, 7.512, -7.46], [-6.39, 7.532, -7.462], [0.027, 6.098, -7.428], [-8.559, 6.146, -7.401], [-2.169, 7.487, -7.413], [-2.072, 1.505, -7.383], [-4.29, 6.03, -7.399], [-8.496, 4.501, -5.309], [-4.248, 4.501, -5.309], [-8.496, 10.502, -5.309], [0.0, 4.501, -5.309], [-6.372, 8.954, -5.309], [-2.124, 8.954, -5.309], [-10.62, 8.954, -5.309], [-2.124, 2.953, -5.309], [-8.496, 6.048, -3.186], [-6.372, 7.501, -3.186], [-4.248, 6.048, -3.186], [-2.124, 7.501, -3.186], [0.0, 0.047, -3.186], [-10.62, 7.501, -3.186], [0.0, 6.048, -3.186], [-2.124, 1.5, -3.186], [-8.496, 4.501, -1.062], [-4.248, 4.501, -1.062], [-8.496, 10.502, -1.062], [0.0, 4.501, -1.062], [-6.372, 8.954, -1.062], [-2.124, 8.954, -1.062], [-10.62, 8.954, -1.062], [-2.124, 2.953, -1.062], [-8.496, 6.048, 1.062], [-6.372, 7.501, 1.062], [-4.248, 6.048, 1.062], [-2.124, 7.501, 1.062], [0.0, 0.047, 1.062], [-10.62, 7.501, 1.062], [0.0, 6.048, 1.062], [-2.124, 1.5, 1.062], [-8.496, 4.501, 3.186], [-4.248, 4.501, 3.186], [-8.496, 10.502, 3.186], [0.0, 4.501, 3.186], [-6.372, 8.954, 3.186], [-2.124, 8.954, 3.186], [-10.62, 8.954, 3.186], [-2.124, 2.953, 3.186], [-8.496, 6.048, 5.309], [-6.372, 7.501, 5.309], [-4.248, 6.048, 5.309], [-2.124, 7.501, 5.309], [0.0, 0.047, 5.309], [-10.62, 7.501, 5.309], [0.0, 6.048, 5.309], [-2.124, 1.5, 5.309], [-8.501, 4.456, 7.376], [-2.075, 3.017, 7.357], [0.056, 4.529, 7.401], [-2.074, 8.992, 7.422], [-10.577, 8.96, 7.443], [-6.38, 8.926, 7.409], [-8.459, 10.53, 7.498], [-4.198, 4.554, 7.48], [0.059, 6.2, 9.413], [-2.033, 1.57, 9.443], [-8.583, 5.964, 9.496], [-6.369, 7.291, 9.427], [-10.568, 7.582, 9.614], [-2.055, 7.639, 9.609], [0.062, 0.11, 9.635], [-4.108, 6.025, 9.699], [0.265, 4.705, 11.493], [-1.814, 3.057, 11.506], [-8.427, 4.322, 11.565], [-6.419, 9.015, 11.213], [-10.558, 8.888, 11.953], [-5.971, 2.996, 11.828], [-8.344, 10.646, 11.917], [-3.827, 4.77, 12.02], [-10.005, 5.804, 13.042], [-0.59, 6.266, 13.408], [-0.49, 1.524, 13.684], [-7.912, 8.003, 14.278], [-2.553, 3.211, 14.456], [-5.667, 5.762, 14.669], [-3.532, 8.841, 14.65], [1.696, 4.532, 14.697], [-3.18, 5.96, 14.85], [-5.183, 3.133, 14.83], [-8.512, 10.588, 14.777], [-10.513, 7.885, 14.91], [-5.743, 8.341, 15.806], [-7.869, 5.359, 15.805], [1.644, 6.907, 15.934], [-0.483, 3.971, 15.937], [-10.572, 5.289, 16.175], [-0.992, 6.744, 16.304], [-8.438, 8.377, 16.456], [-3.176, 3.776, 16.544], [0.191, 0.942, 17.049], [-2.959, 8.373, 17.18], [-5.109, 5.41, 17.215], [2.34, 3.974, 17.208], [-4.969, 10.1, 17.927], [-7.105, 7.085, 17.977], [0.326, 5.623, 18.036], [-1.763, 2.574, 18.027], [-2.306, 5.467, 18.4], [-7.591, 10.006, 18.339], [-4.442, 2.419, 18.407], [-9.763, 6.934, 18.279], [0.356, 3.206, 19.445], [-4.975, 7.727, 19.431], [2.479, 6.204, 19.435], [-7.1, 4.705, 19.426], [-2.336, 7.863, 19.828], [-11.875, 6.379, 19.762], [-4.45, 4.848, 19.831], [-9.736, 9.335, 19.774], [-0.327, 6.176, 20.664], [-9.872, 4.697, 20.623], [-2.433, 3.199, 20.674], [-7.741, 7.672, 20.636], [1.706, 4.502, 21.482], [-3.636, 9.048, 21.505], [-0.434, 1.505, 21.52], [-5.748, 6.011, 21.533], [-3.119, 6.181, 21.897], [-8.395, 10.663, 21.829], [-5.233, 3.173, 21.894], [-10.534, 7.656, 21.852], [-0.436, 3.935, 22.916], [-5.777, 8.421, 22.951], [1.651, 6.883, 22.916], [-7.876, 5.46, 22.976]]}}, {"contact_face": "(110)", "contact_strains_percent": [-1.0, -5.3], "area_angstrom2": 102.0, "formula": "As24Hf49In49P29Si24", "electron_barrier_eV": -0.11, "hole_barrier_eV": 0.86, "interface_energy_J_per_m2": 0.57, "depth_of_the_deepest_atom_whose_bonding_differs_from_the_bulks_angstrom": 4.0, "k_mesh": [4, 4, 1], "largest_force_eV_per_angstrom": 0.081, "relaxation_settled": true, "thickest_mixed_layer_angstrom": 1.6, "contact_atoms": 73, "contact_atoms_over_3.6_angstrom_from_the_semiconductors": 48, "structure_from_the_learned_potential": {"lattice_angstrom": [[8.496, 6.001, 0.0], [-8.496, 6.001, 0.0], [3.514, 1.189, 38.93]], "species": ["Hf", "Hf", "Hf", "Hf", "Hf", "Hf", "Si", "Si", "Si", "Hf", "Hf", "Hf", "Hf", "Hf", "Hf", "Hf", "Hf", "Hf", "Hf", "Hf", "Hf", "P", "P", "As", "P", "P", "As", "Hf", "In", "As", "As", "In", "In", "In", "In", "P", "In", "In", "P", "P", "In", "In", "P", "As", "As", "As", "As", "In", "In", "In", "In", "In", "P", "In", "P", "In", "P", "In", "P", "As", "As", "As", "As", "In", "In", "In", "In", "In", "P", "In", "P", "In", "P", "In", "P", "As", "As", "As", "As", "In", "In", "In", "In", "In", "P", "In", "P", "In", "P", "In", "P", "In", "As", "As", "In", "In", "In", "As", "As", "P", "In", "In", "P", "In", "P", "P", "In", "As", "In", "As", "In", "As", "In", "In", "As", "In", "In", "P", "In", "P", "In", "P", "P", "P", "Hf", "Hf", "Hf", "Hf", "Hf", "Hf", "Hf", "Hf", "Hf", "Hf", "Hf", "Hf", "Si", "Si", "Si", "Si", "Si", "Si", "Si", "Hf", "Hf", "Hf", "Hf", "Hf", "Hf", "Si", "Si", "Si", "Si", "Si", "Hf", "Hf", "Hf", "Hf", "Hf", "Hf", "Hf", "Hf", "Hf", "Hf", "Hf", "Hf", "Si", "Si", "Si", "Si", "Si", "Si", "Si", "Si", "Si"], "cartesian_positions_angstrom": [[-3.733, 8.882, -15.206], [-5.687, 6.142, -15.191], [-0.922, 6.878, -15.168], [-0.009, 2.139, -15.176], [-2.855, 4.136, -15.158], [1.924, 4.887, -15.164], [-3.325, 6.501, -13.887], [2.396, 2.506, -13.874], [-0.451, 4.508, -13.872], [3.752, 7.528, -13.659], [6.614, 5.536, -13.637], [0.958, 9.492, -13.628], [3.881, 4.537, -12.73], [-1.898, 8.514, -12.718], [-7.502, 6.496, -12.654], [-1.844, 2.466, -12.64], [-4.763, 4.452, -12.602], [0.935, 6.57, -12.536], [-1.92, 5.467, -11.856], [1.051, 3.612, -11.849], [-4.633, 7.563, -11.818], [5.049, 6.661, -11.773], [2.368, 8.476, -11.665], [-0.382, 10.446, -11.668], [-0.238, 1.698, -10.732], [-6.093, 5.635, -10.619], [-3.384, 9.466, -10.471], [6.611, 5.832, -10.13], [2.923, 5.297, -10.02], [-3.907, 5.608, -9.965], [-0.034, 5.238, -9.887], [-1.245, 7.852, -9.866], [-2.307, 3.215, -9.726], [2.075, 2.333, -9.4], [1.268, 9.374, -9.315], [6.259, 7.519, -7.714], [-0.052, 11.7, -7.668], [4.097, 6.04, -7.517], [2.138, 7.69, -7.431], [-2.019, 7.504, -7.404], [-4.154, 6.134, -7.324], [0.126, 6.125, -7.31], [-6.462, 7.239, -7.18], [-4.248, 4.501, -5.309], [0.0, 10.502, -5.309], [0.0, 4.501, -5.309], [4.248, 4.501, -5.309], [2.124, 8.954, -5.309], [-2.124, 8.954, -5.309], [-2.124, 2.953, -5.309], [2.124, 2.953, -5.309], [-4.248, 6.048, -3.186], [2.124, 7.501, -3.186], [0.0, 0.047, -3.186], [-2.124, 7.501, -3.186], [0.0, 6.048, -3.186], [-2.124, 1.5, -3.186], [4.248, 6.048, -3.186], [2.124, 1.5, -3.186], [-4.248, 4.501, -1.062], [0.0, 10.502, -1.062], [0.0, 4.501, -1.062], [4.248, 4.501, -1.062], [2.124, 8.954, -1.062], [-2.124, 8.954, -1.062], [-2.124, 2.953, -1.062], [2.124, 2.953, -1.062], [-4.248, 6.048, 1.062], [2.124, 7.501, 1.062], [0.0, 0.047, 1.062], [-2.124, 7.501, 1.062], [0.0, 6.048, 1.062], [-2.124, 1.5, 1.062], [4.248, 6.048, 1.062], [2.124, 1.5, 1.062], [-4.248, 4.501, 3.186], [0.0, 10.502, 3.186], [0.0, 4.501, 3.186], [4.248, 4.501, 3.186], [2.124, 8.954, 3.186], [-2.124, 8.954, 3.186], [-2.124, 2.953, 3.186], [2.124, 2.953, 3.186], [-4.248, 6.048, 5.309], [2.124, 7.501, 5.309], [0.0, 0.047, 5.309], [-2.124, 7.501, 5.309], [0.0, 6.048, 5.309], [-2.124, 1.5, 5.309], [4.248, 6.048, 5.309], [2.124, 1.5, 5.309], [-2.174, 8.996, 7.353], [-0.01, 10.476, 7.393], [0.017, 4.481, 7.429], [2.144, 2.93, 7.426], [2.143, 8.952, 7.436], [-2.132, 2.952, 7.454], [4.223, 4.536, 7.456], [-4.247, 4.503, 7.503], [-2.2, 7.505, 9.401], [-0.036, 6.185, 9.428], [-0.036, 0.072, 9.456], [-6.354, 7.402, 9.523], [4.248, 6.049, 9.602], [2.161, 7.519, 9.607], [6.351, 7.521, 9.646], [-4.212, 5.954, 9.718], [0.004, 10.249, 11.348], [1.994, 3.032, 11.437], [-0.136, 4.566, 11.454], [-2.202, 8.814, 11.578], [4.199, 4.441, 11.68], [2.314, 8.973, 11.74], [-2.186, 2.861, 11.866], [-4.166, 4.643, 12.136], [-0.085, 11.422, 13.563], [-2.351, 7.022, 13.669], [1.205, 2.32, 13.795], [0.567, 5.289, 13.861], [6.098, 7.042, 13.958], [3.74, 5.434, 14.087], [2.949, 8.547, 14.307], [0.029, 7.753, 15.02], [-2.682, 9.701, 15.082], [-4.086, 4.753, 15.04], [-1.041, 2.791, 15.252], [-6.774, 6.674, 15.544], [4.546, 7.698, 16.031], [1.516, 9.696, 16.035], [1.724, 3.686, 16.095], [7.212, 5.711, 16.128], [-4.028, 7.727, 16.141], [-1.261, 5.762, 16.162], [1.665, 6.724, 16.808], [-1.247, 8.703, 17.024], [4.458, 4.71, 17.016], [-2.665, 3.735, 17.234], [-5.336, 5.601, 17.362], [0.173, 1.713, 17.364], [0.939, 8.676, 18.629], [3.729, 6.698, 18.635], [2.315, 4.727, 18.632], [-0.435, 6.704, 18.655], [-3.023, 6.093, 18.668], [2.601, 2.058, 18.612], [-0.248, 4.075, 18.607], [3.501, 9.3, 18.63], [0.664, 11.317, 18.61], [6.301, 7.35, 18.608], [6.568, 4.714, 18.697], [-3.337, 8.726, 18.711], [-5.439, 5.685, 19.868], [0.206, 1.702, 19.864], [-2.618, 3.701, 19.864], [1.644, 6.704, 20.413], [-1.188, 8.698, 20.418], [4.44, 4.717, 20.422], [1.635, 9.686, 21.156], [7.284, 5.703, 21.163], [4.451, 7.694, 21.168], [-1.182, 5.697, 21.167], [-4.035, 7.708, 21.174], [1.624, 3.713, 21.158], [-4.026, 4.7, 21.913], [-6.861, 6.703, 21.906], [-1.205, 2.704, 21.916], [0.221, 7.688, 22.48], [-2.616, 9.71, 22.475], [3.042, 5.701, 22.496], [-6.15, 4.705, 23.635], [-0.485, 0.706, 23.628], [-3.344, 2.69, 23.649], [-1.91, 4.711, 23.648], [-4.737, 6.697, 23.645], [0.93, 2.707, 23.639]]}, "structure_relaxed_in_r2scan": {"lattice_angstrom": [[8.496, 6.001, 0.0], [-8.496, 6.001, 0.0], [3.452, 1.262, 38.961]], "species": ["Hf", "Hf", "Hf", "Hf", "Hf", "Hf", "Si", "Si", "Si", "Hf", "Hf", "Hf", "Hf", "Hf", "Hf", "Hf", "Hf", "Hf", "Hf", "Hf", "Hf", "P", "P", "As", "P", "P", "As", "Hf", "In", "As", "As", "In", "In", "In", "In", "P", "In", "In", "P", "P", "In", "In", "P", "As", "As", "As", "As", "In", "In", "In", "In", "In", "P", "In", "P", "In", "P", "In", "P", "As", "As", "As", "As", "In", "In", "In", "In", "In", "P", "In", "P", "In", "P", "In", "P", "As", "As", "As", "As", "In", "In", "In", "In", "In", "P", "In", "P", "In", "P", "In", "P", "In", "As", "As", "In", "In", "In", "As", "As", "P", "In", "In", "P", "In", "P", "P", "In", "As", "In", "As", "In", "As", "In", "In", "As", "In", "In", "P", "In", "P", "In", "P", "P", "P", "Hf", "Hf", "Hf", "Hf", "Hf", "Hf", "Hf", "Hf", "Hf", "Hf", "Hf", "Hf", "Si", "Si", "Si", "Si", "Si", "Si", "Si", "Hf", "Hf", "Hf", "Hf", "Hf", "Hf", "Si", "Si", "Si", "Si", "Si", "Hf", "Hf", "Hf", "Hf", "Hf", "Hf", "Hf", "Hf", "Hf", "Hf", "Hf", "Hf", "Si", "Si", "Si", "Si", "Si", "Si", "Si", "Si", "Si"], "cartesian_positions_angstrom": [[-3.714, 8.855, -15.248], [-5.673, 6.103, -15.227], [-0.898, 6.852, -15.194], [0.005, 2.101, -15.22], [-2.843, 4.1, -15.182], [1.943, 4.858, -15.227], [-3.306, 6.481, -13.928], [2.412, 2.488, -13.935], [-0.439, 4.457, -13.928], [3.765, 7.5, -13.661], [6.625, 5.503, -13.61], [0.979, 9.454, -13.622], [3.855, 4.531, -12.803], [-1.868, 8.471, -12.774], [-7.471, 6.468, -12.715], [-1.825, 2.446, -12.693], [-4.761, 4.448, -12.619], [0.986, 6.499, -12.637], [-1.898, 5.435, -11.883], [1.061, 3.554, -11.875], [-4.616, 7.58, -11.84], [5.066, 6.642, -11.767], [2.348, 8.436, -11.651], [-0.382, 10.424, -11.657], [-0.194, 1.66, -10.76], [-6.067, 5.652, -10.613], [-3.396, 9.502, -10.496], [6.635, 5.844, -10.118], [2.872, 5.446, -10.111], [-3.855, 5.631, -9.997], [-0.064, 5.146, -9.853], [-1.318, 7.785, -9.894], [-2.314, 3.14, -9.776], [2.109, 2.392, -9.421], [1.196, 9.417, -9.358], [6.249, 7.531, -7.662], [-0.056, 11.754, -7.652], [4.075, 6.042, -7.552], [2.116, 7.715, -7.452], [-2.043, 7.515, -7.401], [-4.164, 6.123, -7.348], [0.107, 6.152, -7.311], [-6.449, 7.276, -7.213], [-4.248, 4.501, -5.309], [0.0, 10.502, -5.309], [0.0, 4.501, -5.309], [4.248, 4.501, -5.309], [2.124, 8.954, -5.309], [-2.124, 8.954, -5.309], [-2.124, 2.953, -5.309], [2.124, 2.953, -5.309], [-4.248, 6.048, -3.186], [2.124, 7.501, -3.186], [0.0, 0.047, -3.186], [-2.124, 7.501, -3.186], [0.0, 6.048, -3.186], [-2.124, 1.5, -3.186], [4.248, 6.048, -3.186], [2.124, 1.5, -3.186], [-4.248, 4.501, -1.062], [0.0, 10.502, -1.062], [0.0, 4.501, -1.062], [4.248, 4.501, -1.062], [2.124, 8.954, -1.062], [-2.124, 8.954, -1.062], [-2.124, 2.953, -1.062], [2.124, 2.953, -1.062], [-4.248, 6.048, 1.062], [2.124, 7.501, 1.062], [0.0, 0.047, 1.062], [-2.124, 7.501, 1.062], [0.0, 6.048, 1.062], [-2.124, 1.5, 1.062], [4.248, 6.048, 1.062], [2.124, 1.5, 1.062], [-4.248, 4.501, 3.186], [0.0, 10.502, 3.186], [0.0, 4.501, 3.186], [4.248, 4.501, 3.186], [2.124, 8.954, 3.186], [-2.124, 8.954, 3.186], [-2.124, 2.953, 3.186], [2.124, 2.953, 3.186], [-4.248, 6.048, 5.309], [2.124, 7.501, 5.309], [0.0, 0.047, 5.309], [-2.124, 7.501, 5.309], [0.0, 6.048, 5.309], [-2.124, 1.5, 5.309], [4.248, 6.048, 5.309], [2.124, 1.5, 5.309], [-2.124, 8.984, 7.374], [0.017, 10.499, 7.416], [0.049, 4.481, 7.425], [2.166, 2.911, 7.452], [2.144, 8.942, 7.448], [-2.096, 2.955, 7.445], [4.254, 4.508, 7.442], [-4.232, 4.479, 7.474], [-2.147, 7.433, 9.38], [0.028, 6.1, 9.502], [0.009, 0.052, 9.538], [-6.292, 7.38, 9.546], [4.299, 6.066, 9.556], [2.191, 7.496, 9.591], [6.408, 7.523, 9.601], [-4.17, 5.904, 9.699], [0.039, 10.127, 11.332], [2.257, 3.006, 11.486], [0.038, 4.421, 11.521], [-2.223, 8.753, 11.546], [4.331, 4.586, 11.698], [2.368, 8.917, 11.759], [-2.126, 2.859, 11.826], [-4.112, 4.629, 12.097], [-0.252, 11.041, 13.654], [-2.449, 7.018, 13.672], [2.354, 2.368, 13.997], [0.458, 5.24, 13.939], [6.224, 7.186, 13.927], [3.638, 5.418, 14.167], [2.92, 8.522, 14.315], [0.004, 7.743, 14.933], [-2.742, 9.778, 15.043], [-4.098, 4.722, 15.043], [-1.206, 2.958, 15.4], [-6.915, 6.608, 15.503], [4.533, 7.729, 16.057], [1.532, 9.696, 16.099], [1.671, 3.684, 16.126], [7.142, 5.817, 16.115], [-4.15, 7.801, 16.082], [-1.354, 5.822, 16.204], [1.644, 6.725, 16.724], [-1.277, 8.754, 16.945], [4.437, 4.751, 17.018], [-2.754, 3.795, 17.332], [-5.385, 5.668, 17.342], [0.134, 1.762, 17.361], [0.885, 8.704, 18.614], [3.677, 6.749, 18.635], [2.275, 4.772, 18.629], [-0.496, 6.756, 18.637], [-3.092, 6.148, 18.658], [2.555, 2.115, 18.595], [-0.287, 4.124, 18.611], [3.446, 9.351, 18.654], [0.613, 11.352, 18.563], [6.252, 7.388, 18.608], [6.531, 4.744, 18.682], [-3.366, 8.764, 18.668], [-5.508, 5.739, 19.869], [0.166, 1.738, 19.869], [-2.654, 3.746, 19.878], [1.594, 6.741, 20.403], [-1.235, 8.73, 20.416], [4.401, 4.752, 20.417], [1.587, 9.729, 21.156], [7.248, 5.734, 21.157], [4.406, 7.739, 21.166], [-1.234, 5.748, 21.169], [-4.072, 7.748, 21.166], [1.579, 3.756, 21.16], [-4.08, 4.746, 21.912], [-6.908, 6.746, 21.92], [-1.245, 2.741, 21.925], [0.184, 7.731, 22.484], [-2.658, 9.746, 22.469], [2.99, 5.747, 22.49], [-6.187, 4.751, 23.651], [-0.522, 0.754, 23.635], [-3.382, 2.735, 23.655], [-1.957, 4.75, 23.652], [-4.792, 6.736, 23.647], [0.878, 2.74, 23.649]]}}], "notes_on_the_results": {"notes": ["in cell 1 the two interfaces together are rich in the semiconductor's anions, as the search could choose among a face's endings and add atoms; a real contact with fewer to draw on could have another barrier", "at electron barriers under 0.10 eV the Fermi level is inside r²SCAN's own conduction band, whose electrons may hold the barrier up", "in all of its cells the two crystals have mixed, so the interface isn't abrupt: the barrier there is that of the mixed layer found, and not of the contact's own crystal and face, and the interface energy includes the heat of that reaction, as far as this thin cell and short search let it go", "the search could add or remove atoms at the chemical potentials given, as if from a reservoir, and the interface energy includes what that gained; had the two crystals been their only source, with pure elements left over or the alloy's proportions shifted, the same cells would give 1.28 J/m², or less if those elements reacted in turn"]}, "run_times": ["structure search with the learned potential PET-MAD, 4 runs (123 to 175 atoms): 537 to 817 s each on 16 vCPUs (AMD EPYC, Intel Xeon).", "r²SCAN relaxation in our DFT code, 3 runs (123 to 175 atoms): 391 to 614 s each on 16 vCPUs (AMD EPYC, Intel Xeon).", "r²SCAN single point in our DFT code (123 atoms): 1,446 s on 16 vCPUs (AMD EPYC).", "r²SCAN single point in our DFT code, 2 runs (171 to 175 atoms): 138 to 450 s each on 60 vCPUs (AMD EPYC)."]}